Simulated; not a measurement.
{"formula": "LaCuPH", "space_group": "P4/nmm", "property": "relaxed structure and formation energy", "method": {"name": "r²SCAN", "program": "dft", "known_error": "On compounds other than oxides and halides in our tests, it missed measured formation enthalpies by 0.06 eV per atom and volumes by 1.6% on average. Its competing phases and elements may have used any of our builds. Put on one zero, their energies agreed within 0.13 meV per atom in nine of ten, but about one magnetic run in fifty ended in another state."}, "notes": ["A learned potential took the relaxation's first steps, and DFT finished it. No distortion of lower symmetry was looked for, except any that an order of spins or orbitals brings, so the crystal may be unstable against one.", "The hull is built from a list of measured and predicted phases of these elements, in the same method. Most of those were relaxed by a learned potential and then loosely by DFT, which in a few left the potential's cell as it was.", "In our tests the cohesive energies of 22 transition metals missed by 0.4 eV per atom on average, and a compound carries its elements' errors in proportion.", "The formation energy leaves out zero-point energy, which matters with so much hydrogen.", "The formation energy is relative to double hcp La, fcc Cu, black P (measured enthalpies usually start from red P or else from white P, which lies higher) and H₂ molecules.", "Our list of phases has no other structure of this formula, so none was compared."], "caution": "Some of these results are doubtful; see the notes after them.", "structure": {"origin_choice": 2, "cell": {"a": 3.949, "c": 8.16}, "sites": [["La", "2c", 0.25, 0.25, 0.3163], ["Cu", "2a", 0.75, 0.25, 0], ["P", "2c", 0.25, 0.25, 0.8301], ["H", "2b", 0.75, 0.25, 0.5]], "relaxed_in": "r²SCAN", "before_relaxation": {"source": "a calculated one from the Alexandria database", "space_group": "P4/nmm", "origin_choice": 2, "cell": {"a": 3.964, "c": 8.076}, "sites": [["La", "2c", 0.25, 0.25, 0.3177], ["Cu", "2a", 0.75, 0.25, 0], ["P", "2c", 0.25, 0.25, 0.8259], ["H", "2b", 0.75, 0.25, 0.5]]}}, "values": {"formation_energy_eV_per_atom": -0.968, "energy_above_hull_meV_per_atom": 0, "cohesive_energy_eV_per_atom": 4.36, "band_gap_eV": 0.0, "states_at_fermi_level_per_eV_per_atom": 0.05, "unenhanced_sommerfeld_coefficient_mJ_per_K2_per_mol_of_atoms": 0.12, "density_g_per_cm3": 6.12, "volume_Å3_per_atom": 15.91, "magnetic_order": "none", "dimensions_of_bonding": 3, "is_polar": false, "nearest_neighbours_Å": {"Cu–P": 2.41, "La–H": 2.48}, "neighbours": {"La": "4 H at 2.48 Å, 4 P at 3.04 Å, 4 Cu at 3.25 Å and 4 La at 3.95 Å [LaH₄P₄ square antiprism; 1 more P at 3.97 Å]", "Cu": "4 P at 2.41 Å, 4 Cu at 2.79 Å and 4 La at 3.25 Å [CuP₄ tetrahedron]", "P": "4 Cu at 2.41 Å and 4 La at 3.04 Å", "H": "4 La at 2.48 Å"}, "lowest_mixture_of_other_formulas": [{"formula": "La3Cu4P4H2", "space_group": "I4/mmm", "share_of_atoms": 0.65, "formation_energy_eV_per_atom": -0.914, "structure_is_by_analogy": true}, {"formula": "La2PH3", "space_group": "P-3m1", "share_of_atoms": 0.3, "formation_energy_eV_per_atom": -1.099, "structure_is_by_analogy": true}, {"formula": "Cu", "share_of_atoms": 0.05}], "energy_above_that_mixture_meV_per_atom": -45}, "notes_on_the_results": {"notes": ["The states at the Fermi level are averaged over about 0.1 eV. Its bands overlap so little that this average may be what gives it most of them, so they and the Sommerfeld coefficient are only rough.", "Through its 4 P and 4 H, La shares faces with 4 La, edges with 4 La and 4 Cu, and corners with 4 La and 8 Cu. Through its 4 P, Cu shares edges with 4 La and 4 Cu, and corners with 8 La and 4 Cu (Cu–P–Cu 110°).", "The relaxed crystal is itself among the listed phases, one from Alexandria.", "No lower state came from starting with parallel spins.", "It has no gap, as the valence and conduction bands overlap, by at least 0.12 eV.", "Its bands, in r²SCAN, touch or overlap only slightly, and that functional can close a real gap."]}, "run_times": {"relaxation_and_ground_state": ["The learned potential PET-MAD, first guess at the structure, which DFT may not use (8 atoms): 11 s on 4 vCPUs (Intel Xeon).", "r²SCAN single point, 5 runs (8 atoms): from 7 s (294 k-points, light settings) to 12 s (648 k-points) on 4 vCPUs (Intel Xeon), summing to 48 s.", "r²SCAN relaxation (8 atoms, 294 k-points, 6 steps): 10 s on 4 vCPUs (Intel Xeon).", "r²SCAN single point with band energies, 3 runs (8 atoms, 384 k-points): from 9 s (bands at 11 k-points) to 17 s (bands at 21 k-points) on 4 vCPUs (Intel Xeon), summing to 39 s.", "r²SCAN single point with band energies (8 atoms, 384 k-points, bands at 514 k-points): 31 s on 16 vCPUs (Intel Xeon).", "Together these used 15 vCPU-minutes."]}}